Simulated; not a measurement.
{"formula": "ZrAl2", "space_group": "P6_3/mmc", "property": "cell", "units": {"volume": "Å³ per atom", "a": "Å", "c": "Å"}, "notes": ["A calculated cell leaves out zero-point and thermal expansion, unless its method names them.", "The starting structure is a calculated one from the Materials Project, with 12 atoms in the primitive cell.", "A method without structure_from relaxed the crystal itself. Its time sums all of its runs on this crystal, with any search of magnetic orders. A method with structure_from starts from that ground state, whose runs its time leaves out, and so does one with relaxed_again_from, which then relaxes the crystal by its own method. Runs on elements and free atoms, which many crystals share, are mostly left out too. Machines differ, so like runs' times can differ severalfold. K-points are counted before symmetry."], "calculated": {"learned potentials": [{"method": "MACE-MPA-0 (a learned potential that was trained on PBE), at its own relaxed structure and not DFT's", "program": "UPET 0.3.1; MACE 0.3.16; ASE 3.30", "calculation": "a look by learned potentials", "values": {"volume": 17.69}, "vCPU_hours": 0.44, "longest_run": "The learned potentials MACE-MPA-0, PET-MAD, PET-OMat and PET-OMATPES, relaxation in each (16 atoms): 37 s on 4 vCPUs (AMD EPYC)", "time_is_shared_with": ["PET-MAD", "PET-OMATPES", "PET-OMat"]}, {"method": "PET-MAD (a learned potential that was trained on r²SCAN), at its own relaxed structure and not DFT's", "program": "UPET 0.3.1; MACE 0.3.16; ASE 3.30", "calculation": "a look by learned potentials", "values": {"volume": 17.43}, "vCPU_hours": 0.44, "longest_run": "The learned potentials MACE-MPA-0, PET-MAD, PET-OMat and PET-OMATPES, relaxation in each (16 atoms): 37 s on 4 vCPUs (AMD EPYC)", "time_is_shared_with": ["PET-OMATPES", "PET-OMat", "MACE-MPA-0"]}, {"method": "PET-OMat (a learned potential that was trained on PBE), at its own relaxed structure and not DFT's", "program": "UPET 0.3.1; MACE 0.3.16; ASE 3.30", "calculation": "a look by learned potentials", "values": {"volume": 17.74}, "vCPU_hours": 0.44, "longest_run": "The learned potentials MACE-MPA-0, PET-MAD, PET-OMat and PET-OMATPES, relaxation in each (16 atoms): 37 s on 4 vCPUs (AMD EPYC)", "time_is_shared_with": ["PET-MAD", "PET-OMATPES", "MACE-MPA-0"]}, {"method": "PET-OMATPES (a learned potential that was trained on r²SCAN), at its own relaxed structure and not DFT's", "program": "UPET 0.3.1; MACE 0.3.16; ASE 3.30", "calculation": "a look by learned potentials", "values": {"volume": 17.55}, "vCPU_hours": 0.44, "longest_run": "The learned potentials MACE-MPA-0, PET-MAD, PET-OMat and PET-OMATPES, relaxation in each (16 atoms): 37 s on 4 vCPUs (AMD EPYC)", "time_is_shared_with": ["PET-MAD", "PET-OMat", "MACE-MPA-0"]}], "the local density approximation": [{"method": "LDA", "program": "our DFT code", "values": {"volume": 16.91, "a": 5.214, "c": 8.62}, "vCPU_hours": 0.079, "longest_run": "Our DFT code, LDA single point with band energies (12 atoms, 320 k-points, bands at 125 k-points): 20 s on 4 vCPUs (Intel Xeon)"}], "GGAs": [{"method": "AM05", "program": "VASP 6.6.1", "values": {"volume": 17.33, "a": 5.255, "c": 8.694}}, {"method": "BLYP", "program": "our DFT code", "values": {"volume": 18.25, "a": 5.342, "c": 8.864}, "vCPU_hours": 0.071, "longest_run": "Our DFT code, BLYP single point with band energies (12 atoms, 320 k-points, bands at 95 k-points): 15 s on 4 vCPUs (Intel Xeon)"}, {"method": "PBE", "program": "VASP 6.6.1", "values": {"volume": 17.74, "a": 5.294, "c": 8.768}}, {"method": "PBE", "program": "our DFT code", "values": {"volume": 17.74, "a": 5.297, "c": 8.762}, "vCPU_hours": 0.072, "longest_run": "Our DFT code, PBE single point (12 atoms, 75 k-points, spin-polarised): 12 s on 4 vCPUs (Intel Xeon)"}, {"method": "PBEsol", "program": "our DFT code", "values": {"volume": 17.33, "a": 5.256, "c": 8.69}, "vCPU_hours": 0.066, "longest_run": "Our DFT code, PBEsol single point with band energies (12 atoms, 320 k-points, bands at 125 k-points): 16 s on 4 vCPUs (Intel Xeon)"}, {"method": "PBEsol", "program": "VASP 6.6.1", "values": {"volume": 17.34, "a": 5.256, "c": 8.699}}, {"method": "revPBE", "program": "our DFT code", "values": {"volume": 18.0, "a": 5.323, "c": 8.805}, "vCPU_hours": 0.077, "longest_run": "Our DFT code, revPBE single point with band energies (12 atoms, 320 k-points, bands at 112 k-points): 15 s on 4 vCPUs (Intel Xeon)"}, {"method": "RPBE", "program": "our DFT code", "values": {"volume": 18.09, "a": 5.331, "c": 8.819}, "vCPU_hours": 0.067, "longest_run": "Our DFT code, RPBE single point with band energies (12 atoms, 320 k-points, bands at 112 k-points): 15 s on 4 vCPUs (Intel Xeon)"}], "GGAs with dispersion forces": [{"method": "BEEF-vdW", "program": "VASP 6.6.1", "values": {"volume": 17.69, "a": 5.291, "c": 8.758}}, {"method": "optB86b-vdW", "program": "VASP 6.6.1", "values": {"volume": 17.54, "a": 5.275, "c": 8.734}}, {"method": "optB88-vdW", "program": "VASP 6.6.1", "values": {"volume": 17.68, "a": 5.287, "c": 8.765}}, {"method": "PBE+D3", "program": "our DFT code", "values": {"volume": 17.13, "a": 5.236, "c": 8.655}, "vCPU_hours": 0.079, "longest_run": "Our DFT code, PBE+D3 single point with band energies (12 atoms, 320 k-points, bands at 125 k-points): 16 s on 4 vCPUs (Intel Xeon)"}, {"method": "rev-vdW-DF2", "program": "VASP 6.6.1", "values": {"volume": 17.55, "a": 5.276, "c": 8.738}}, {"method": "revPBE+D3", "program": "our DFT code", "values": {"volume": 16.85, "a": 5.209, "c": 8.604}, "vCPU_hours": 0.066, "longest_run": "Our DFT code, revPBE+D3 single point (12 atoms, 75 k-points, spin-polarised): 12 s on 4 vCPUs (Intel Xeon)"}, {"method": "rVV10", "program": "VASP 6.6.1", "values": {"volume": 17.76, "a": 5.296, "c": 8.773}}, {"method": "vdW-DF-cx", "program": "VASP 6.6.1", "values": {"volume": 17.46, "a": 5.268, "c": 8.718}}, {"method": "vdW-DF2", "program": "VASP 6.6.1", "values": {"volume": 18.23, "a": 5.339, "c": 8.863}}, {"method": "vdW-DF3-opt2", "program": "VASP 6.6.1", "values": {"volume": 17.49, "a": 5.269, "c": 8.728}}], "meta-GGAs": [{"method": "LAK", "program": "VASP 6.6.1", "values": {"volume": 17.91, "a": 5.312, "c": 8.792}}, {"method": "MS2", "program": "VASP 6.6.1", "values": {"volume": 17.49, "a": 5.269, "c": 8.729}}, {"method": "OFR2", "program": "VASP 6.6.1", "values": {"volume": 17.39, "a": 5.263, "c": 8.701}}, {"method": "revTPSS", "program": "VASP 6.6.1", "values": {"volume": 17.42, "a": 5.264, "c": 8.71}}, {"method": "r²SCAN", "program": "our DFT code", "values": {"volume": 17.58, "a": 5.283, "c": 8.728}, "vCPU_hours": 0.08, "longest_run": "Our DFT code, r²SCAN single point with band energies (12 atoms, 320 k-points, bands at 112 k-points): 18 s on 4 vCPUs (Intel Xeon 6975P-C)"}, {"method": "r²SCAN", "program": "VASP 6.6.1", "values": {"volume": 17.55, "a": 5.278, "c": 8.731}}, {"method": "r²SCAN", "program": "ABINIT 10.8.3", "values": {"volume": 17.58, "a": 5.28, "c": 8.737}}, {"method": "r²SCAN+D3", "program": "our DFT code", "values": {"volume": 17.31, "a": 5.256, "c": 8.682}, "vCPU_hours": 0.12, "longest_run": "Our DFT code, r²SCAN+D3 single point (12 atoms, 600 k-points): 16 s on 4 vCPUs (Intel Xeon)"}, {"method": "r²SCAN+D4", "program": "our DFT code", "values": {"volume": 17.45, "a": 5.27, "c": 8.707}, "vCPU_hours": 0.12, "longest_run": "Our DFT code, r²SCAN+D4 single point (12 atoms, 600 k-points): 14 s on 4 vCPUs (Intel Xeon)"}, {"method": "r²SCAN+rVV10", "program": "our DFT code", "values": {"volume": 17.49, "a": 5.274, "c": 8.714}, "vCPU_hours": 0.11, "longest_run": "Our DFT code, r²SCAN+rVV10 single point (12 atoms, 75 k-points, spin-polarised): 14 s on 4 vCPUs (Intel Xeon)"}, {"method": "r²SCAN-L", "program": "VASP 6.6.1", "values": {"volume": 17.38, "a": 5.261, "c": 8.702}}, {"method": "SCAN", "program": "VASP 6.6.1", "values": {"volume": 17.56, "a": 5.276, "c": 8.742}}], "hybrid functionals": [{"method": "B3LYP", "program": "our DFT code", "values": {"volume": 17.88, "a": 5.306, "c": 8.8}, "vCPU_hours": 0.79, "longest_run": "Our DFT code, B3LYP relaxation (12 atoms, 75 k-points, 4 steps): 2.7 min on 16 vCPUs (Intel Xeon)"}, {"method": "HSE06", "program": "our DFT code", "values": {"volume": 17.54, "a": 5.278, "c": 8.724}, "vCPU_hours": 0.71, "longest_run": "Our DFT code, HSE06 relaxation (12 atoms, 75 k-points, 5 steps): 2.4 min on 16 vCPUs (AMD EPYC)"}, {"method": "HSE06", "program": "VASP 6.6.1", "values": {"volume": 17.52, "a": 5.277, "c": 8.719}}, {"method": "HSE06+D3", "program": "our DFT code", "values": {"volume": 16.74, "a": 5.2, "c": 8.579}, "vCPU_hours": 0.4, "longest_run": "Our DFT code, HSE06+D3 relaxation (12 atoms, 75 k-points, 6 steps): 66 s on 16 vCPUs (AMD EPYC)"}, {"method": "HSEsol", "program": "our DFT code", "values": {"volume": 17.26, "a": 5.251, "c": 8.674}, "vCPU_hours": 0.34, "longest_run": "Our DFT code, HSEsol relaxation (12 atoms, 75 k-points, 5 steps): 57 s on 16 vCPUs (AMD EPYC)"}, {"method": "PBE0", "program": "our DFT code", "values": {"volume": 17.51, "a": 5.273, "c": 8.727}, "vCPU_hours": 0.36, "longest_run": "Our DFT code, PBE0 relaxation (12 atoms, 75 k-points, 5 steps): 62 s on 16 vCPUs (AMD EPYC)"}, {"method": "r²SCAN0", "program": "our DFT code", "values": {"volume": 17.45, "a": 5.276, "c": 8.689}, "vCPU_hours": 0.8, "longest_run": "Our DFT code, r²SCAN0 relaxation (12 atoms, 75 k-points, 5 steps): 2.7 min on 16 vCPUs (AMD EPYC)"}, {"method": "r²SCANh", "program": "our DFT code", "values": {"volume": 17.53, "a": 5.278, "c": 8.717}, "vCPU_hours": 0.83, "longest_run": "Our DFT code, r²SCANh relaxation (12 atoms, 75 k-points, 5 steps): 2.8 min on 16 vCPUs (Intel Xeon)"}]}}